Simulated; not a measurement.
{"formula": "K5Na3I8", "space_group": "R-3m", "property": "Bader charges", "method": {"name": "r²SCAN+rVV10, with Bader's analysis of the density", "program": "our DFT code", "known_error": "In our tests on over 100 crystals, our DFT code's and VASP's mean charges of an element differed by 0.01 e in the median, and by about 0.3 e at most, in perchlorates, where our DFT code's match a calculation with all the electrons."}, "notes": ["A Bader charge is not an oxidation state: in a salt it's usually smaller, and in an alloy it also counts how the atoms share the space.", "Our own script averages the atoms' charges, and gives any maximum of the density on a bond between two like atoms of a non-metal or metalloid to those atoms.", "The values leave out spin–orbit coupling.", "The remaining notes are on the crystal's structure and ground state.", "The gap of a halide in r²SCAN+rVV10 is typically 25 to 35% too narrow, by our tests.", "With spin–orbit coupling a gap in r²SCAN+rVV10 is usually too narrow, so it needn't be nearer the real one than the gap without."], "values": {"mean_charges_e": {"K": 0.82, "Na": 0.88, "I": -0.84}, "mean_basin_volumes_Å3": {"K": 22.3, "Na": 10.8, "I": 60.1}}, "structure": {"cell": {"a": 9.572, "c": 23.625}, "sites": [["K", "3a", 0, 0, 0], ["K", "3b", 0, 0, 0.5], ["K", "9d", 0.5, 0, 0.5], ["Na", "9e", 0.5, 0, 0], ["I", "6c", 0, 0, 0.2578], ["I", "18h", 0.1611, 0.8389, 0.5889]], "relaxed_in": "r²SCAN+rVV10", "starting_structure": "a calculated one from the Alexandria database"}, "ground_state": {"method": "r²SCAN+rVV10", "program": "our DFT code", "energy_above_hull_meV_per_atom": 13, "magnetic_order": "none"}, "run_times": {"this_property": ["Our DFT code, r²SCAN+rVV10 single point with Bader charges (16 atoms, 4×4×4 k-mesh): 48 s on 4 vCPUs (Intel Xeon)."]}}